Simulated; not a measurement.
{"formula": "CsNaRuCl6", "space_group": "C2", "property": "Mössbauer parameters", "of": {"nucleus": "99Ru"}, "method": {"name": "r²SCAN+rVV10", "program": "dft", "known_error": "In our tests its isomer shifts missed 11 measured ones by 0.06 mm/s on average, of a range of 1.9."}, "notes": ["The parameters are for atoms at rest. Velocities are for the γ ray of 89.4 keV. The coupling is eQVzz, for the excited level's tabulated quadrupole moment Q of +231 mb (Stone, IAEA, INDC(NDS)-0833, 2021).", "The hyperfine field rests on the calculated magnetic order, leaves out its orbital and dipolar parts, which can be as large, and isn't given as a value. In our tests on two oxides, with parallel spins, it was 0.9 and 2.9 times the measured one.", "The isomer shift is against Ru metal, from the density at the nucleus by a straight line that is fitted to the measured shifts of 11 sites. Four of those are complex ions, which we calculated in salts of our own choice. We haven't compared this nucleus's calculated couplings with measured ones.", "The gradients are those of the magnetic state, whose order, uneven filling of the orbitals or slight distortion can give a site a gradient or an asymmetry that the structure's symmetry forbids.", "The gradient at Ru depends on how its open d shell is filled, which spin–orbit coupling, left out here, can change. In our tests on four salts of Fe with nearly degenerate d orbitals, the splittings were mostly 1.6 to 3 times too large.", "The remaining notes are on the crystal's structure and ground state.", "Without a U, the gap in r²SCAN+rVV10 of a compound with moments on an open d shell can be several times too narrow.", "r²SCAN+rVV10 can choose the wrong magnetic order, or give one to a crystal that really has none."], "caution": "The crystal's structure or ground state is in some doubt; see the notes after the results.", "values": {"sites": {"Ru": {"isomer_shift_mm_per_s": -0.38, "quadrupole_coupling_mm_per_s": 1.57, "Vzz_1e21_V_per_m2": 20.3, "asymmetry": 0.55, "Vzz_axis": "along b", "contact_hyperfine_field_T": null}}}, "structure": {"cell": {"a": 6.935, "b": 11.113, "c": 7.461, "beta": 92.14}, "sites": [["Cs", "2a", 0, 0, 0], ["Na", "2b", 0, 0.6847, 0.5], ["Ru", "2b", 0, 0.3326, 0.5], ["Cl", "4c", 0.1499, 0.4833, 0.6718], ["Cl", "4c", 0.1609, 0.1884, 0.6758], ["Cl", "4c", 0.2458, 0.8269, 0.7007]], "relaxed_in": "r²SCAN+rVV10", "starting_structure": "a calculated one from the Alexandria database"}, "ground_state": {"method": "r²SCAN+rVV10", "program": "dft", "energy_above_hull_meV_per_atom": 82, "magnetic_order": "antiferromagnetic"}, "notes_on_the_results": {"notes": ["At Ru the calculation gives a contact hyperfine field of size 33.2 T.", "By Löwdin's projections, Ru's d orbitals hold 6.52 electrons, and dxy + dx²−y² − (dxz + dyz)/2 − dz² is +0.58, with z along the axis of Vzz. These counts move charge from anions to cations, so they compare only between sites with like neighbours, and to about 0.03 electron. A positive imbalance makes Vzz more positive, but uneven p orbitals, which aren't counted, often outweigh it.", "The remaining notes are on the crystal's structure and ground state.", "The crystal's relaxation began in space group P312 with 9 atoms in the primitive cell, and didn't keep that symmetry.", "The ground state leaves out spin–orbit coupling, which is strong on Ru, and can change or remove the moments, and with them the order and any gap."]}, "run_times": {"this_property": ["r²SCAN+rVV10 single point with electric field gradients (18 atoms, 72 k-points, spin-polarised): 1.9 min on 16 vCPUs (Intel Xeon).", "r²SCAN+rVV10 single point (18 atoms, 72 k-points, spin-polarised): 1.8 min on 16 vCPUs (Intel Xeon).", "Together these used 60 vCPU-minutes."]}}